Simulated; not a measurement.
{"film": "amorphous HfO₂", "guest": "Co", "charge": "0", "method": "Plane-wave PAW DFT in our DFT code, at Γ, in fixed periodic cells with one added atom of the guest. Many starts were proposed by a learned potential, and r²SCAN found every structure here, with a cutoff of 330 eV, coarse grids and a held total spin. Energies are single points at those structures, with a free spin and the program's search for lower electronic states, in r²SCAN, r²SCAN+rVV10 and PBEsol at 570 eV, and in HSE06 and DD-PBE0 at 510 eV. (The cutoffs are smooth, and the program's warnings quote their upper ends, 10% higher.) Another method may prefer another site, spin or path than r²SCAN's. DD-PBE0 is PBE0 with 1/ε∞ of exact exchange, here 0.23. A full shell with a wide gap was tested for a magnetic state only in r²SCAN. There is no spin–orbit coupling, and no thermal or zero-point term. A cell's highest filled and lowest empty Kohn–Sham levels are given where they lie at the guest, shifted for its images, which can put them outside the gap.", "cells": "The film is modelled by 6 periodic cells, with no surface, which were chosen from 12 for a low energy and a wide gap. First the learned potential PET-MAD-S 1.6 quenched them from the melt at a median rate of about 70 K/ps, with springs to keep hot anions from pairing. r²SCAN, in an earlier build of our DFT code, then aged each by keeping whichever of over 100 local disturbances lowered it, and r²SCAN+rVV10 relaxed it to zero stress. This record uses 4 of them.", "check_against_measurements": "This film and charge haven't been checked. In the method's main check, which it missed, singly charged ions' barriers in SiO₂ and As₂Se₃ were about a quarter too low. Six looser comparisons were from 56% too low to 31% too high, and four disputed or doubtful measurements were missed by factors of 2 to 9.", "known_errors": "Cells' barriers scatter by a median 21% of their mean. A missed chain leaves a barrier too high, and a missed site too low. Searched twice as hard from another seed, 11 barriers under 2.8 eV moved by a mean of 7% (37% at worst). Higher ones are usually too high: 11 moved by a mean of 12% (39% at worst), mostly downwards. The RPA, at r²SCAN's structures, differed from 113 full shells' barriers by a mean of 4%, and VASP's r²SCAN from 14 barriers by 1%. In cells four times as large, 9 barriers at charge +1 moved by a mean of 1.4%, and 3 other saddles weren't found again. Real films have rarer and deeper traps, and other defects, than a few small cells do.", "film_alone": {"atoms_in_a_cell": {"Hf": 36, "O": 72}, "density_g_per_cm3": 9.71, "r²SCAN_permittivity_at_Γ_as_a_median_of_three_cells": {"static": 19.0, "optical": 4.43}, "gap_at_Γ_eV": {"r²SCAN": 4.46, "r²SCAN+rVV10": 4.43, "PBEsol": 3.91, "HSE06": 5.57, "DD-PBE0": 6.14}}, "definitions": "A cell's barrier is the highest top on the lowest chain of hops found that takes the guest from its lowest site to a site at least 10 Å away, and counts from the lowest site. The search, in r²SCAN, pulled the guest from the low sites in many directions, ran elastic bands between some of them, converged the saddles that mattered, and relaxed to both sides of each. The other methods were run only at the first site and r²SCAN's one or two highest tops, so they can miss their own highest. It's that atom's own barrier, with no field and no other defect. The charge is the whole cell's, and the barrier has no correction for its images. The film's strain energy is that of its atoms as they stand, with the guest taken away, over the untouched film. Its lasting change compares the last site with the first, each emptied and relaxed. Two of the film's atoms count as bonded up to 0.33 Å over their covalent radii's sum, unless both are Si, Ge, B or P and they share two or more N, O or C neighbours. A bond is listed as broken or made only if their distance also changes by over 0.5 Å, and a metal's contacts with metals, Si or Ge aren't listed.", "this_charge's_mean_energy_over_the_stablest_at_mid-gap_eV": {"r²SCAN": 1.82, "HSE06": 2.78}, "mean_barrier_eV": {"r²SCAN": 1.8, "r²SCAN+rVV10": 1.82, "PBEsol": 1.69, "HSE06": 1.88, "DD-PBE0": 1.86}, "methods_spread_percent_of_r²SCAN's": 11, "methods_agree_on_the_cells'_order": false, "rates": {"about": "log₁₀ of the rate a second of such a move, from each method's mean barrier, with an assumed prefactor of 10¹³ a second, no field, and the film and the charge unchanged. An error of 0.2 eV is 1.5 powers of ten at 400 °C.", "100 °C": {"r²SCAN": -11.3, "r²SCAN+rVV10": -11.6, "PBEsol": -9.8, "HSE06": -12.4, "DD-PBE0": -12.1, "r²SCAN's_slowest_and_fastest_cells": [-13.3, -8.5]}, "400 °C": {"r²SCAN": -0.5, "r²SCAN+rVV10": -0.6, "PBEsol": 0.3, "HSE06": -1.1, "DD-PBE0": -0.9, "r²SCAN's_slowest_and_fastest_cells": [-1.6, 1.1]}}, "by_cell": {"cell 1": {"search": "10 paths that a learned potential proposed, 280 pulls and 23 bands met 95 sites and 36 converged saddles, in 9,137 force calls, of which the last 3,779 gained little or nothing.", "barrier_eV": {"r²SCAN": 1.94, "r²SCAN+rVV10": 1.97, "PBEsol": 1.67, "HSE06": 2.0, "DD-PBE0": 1.99}, "r²SCAN": {"lowest_site": {"film's_bonds_changed": "none", "neighbours_Å": "O 1.89, O 1.92, O 2.03, O 2.17, O 2.37, Hf 2.58", "guest's_Bader_charge_e": 0.46, "cell's_moment_μB": 1.0, "guest's_Hirshfeld_moment_μB": 1.33, "highest_filled_level": {"over_the_film's_valence_edge_eV": 2.79, "share_on_the_guest": 0.83}, "film's_strain_energy_eV": 1.33, "atoms_within_3.6_Å_of_the_guest_xyz": "O -0.25 -1.72 -0.74; O 0.57 1.72 0.66; O -1.92 0.52 0.40; O 1.94 -0.75 0.62; O -0.22 -1.29 1.98; Hf 0.79 2.02 -1.39; Hf 0.60 -1.18 -2.60; Hf -1.08 1.93 1.91; O 1.83 0.55 -2.32; Hf -2.20 -1.06 1.76; Hf 1.25 -2.74 0.36; Hf 1.61 -0.38 2.60; O 2.32 -1.90 -1.55; Hf -2.72 1.73 -1.03; Hf 3.27 -0.06 -0.89; O 0.27 1.12 3.24; O -1.14 2.34 -2.31; O 2.84 2.00 -0.48"}, "highest_top": {"distance_from_the_lowest_site_Å": 7.0, "film's_bonds_changed_since_then": {"broken": {"Hf–O": 2}}, "neighbours_Å": "O 1.85, O 1.89, O 2.09, Hf 2.49, Hf 2.50", "guest's_Bader_charge_e": 0.38, "cell's_moment_μB": 1.0, "guest's_Hirshfeld_moment_μB": 1.08, "highest_filled_level": {"over_the_film's_valence_edge_eV": 2.57, "share_on_the_guest": 0.79}, "lowest_empty_level": {"over_the_film's_valence_edge_eV": 4.11, "share_on_the_guest": 0.55}, "film's_strain_energy_eV": 1.19, "atoms_within_3.6_Å_of_the_guest_xyz": "O 1.47 -0.56 0.99; O -0.35 0.69 -1.73; O -1.53 -1.29 0.61; Hf 1.72 -0.05 -1.81; Hf -1.93 1.49 -0.55; Hf -0.03 -1.42 2.12; O 0.88 -2.03 -1.70; O -0.35 2.91 0.02; O -1.99 1.68 1.63; Hf -1.07 -2.73 -0.95; O 0.45 -3.09 0.55; O 0.58 0.40 3.13; O 2.62 1.96 -0.53; O -3.38 0.13 -0.57; O 3.16 -1.32 -0.85"}, "hops": [{"top_eV": 0.84, "neighbours_at_the_top_Å": "O 1.82, O 1.82, Hf 2.75", "next_site_eV": 0.1, "neighbours_there_Å": "O 1.89, O 1.92, O 2.03, O 2.50", "guest_moves_Å": 2.3, "film's_largest_move_Å": 0.4}, {"top_eV": 1.04, "neighbours_at_the_top_Å": "O 1.90, O 1.99, O 2.30, Hf 2.47, Hf 2.50", "next_site_eV": 0.5, "neighbours_there_Å": "O 1.78, O 1.95, O 1.98, Hf 2.52", "guest_moves_Å": 2.8, "film's_largest_move_Å": 0.3, "lesser_sites_passed": 1}, {"top_eV": 1.09, "neighbours_at_the_top_Å": "O 1.89, O 1.89, O 2.31, Hf 2.45, Hf 2.53", "next_site_eV": 0.34, "neighbours_there_Å": "O 2.03, O 2.04, O 2.09, O 2.13, O 2.33, Hf 2.50, Hf 2.58, Hf 2.62", "guest_moves_Å": 1.7, "film's_largest_move_Å": 0.3}, {"top_eV": 0.75, "neighbours_at_the_top_Å": "O 1.93, O 1.94, O 2.10, Hf 2.60, Hf 2.62", "next_site_eV": 0.5, "neighbours_there_Å": "O 1.89, O 1.95, O 2.15, O 2.28, Hf 2.56, Hf 2.58", "guest_moves_Å": 1.2, "film's_largest_move_Å": 0.2}, {"top_eV": 1.94, "neighbours_at_the_top_Å": "O 1.85, O 1.89, O 2.09, Hf 2.49, Hf 2.50", "next_site_eV": 1.31, "neighbours_there_Å": "O 1.88, O 1.88, O 2.00, Hf 2.46, Hf 2.47, O 2.50, Hf 2.52", "guest_moves_Å": 2.1, "film's_largest_move_Å": 0.3}, {"top_eV": 1.79, "neighbours_at_the_top_Å": "O 1.88, O 1.94, O 2.12, Hf 2.30, Hf 2.32", "next_site_eV": 0.14, "neighbours_there_Å": "O 2.03, O 2.11, O 2.12, O 2.15, Hf 2.54", "guest_moves_Å": 2.8, "film's_largest_move_Å": 0.4}], "film's_bonds_changed_at_the_end": "none", "lasting_change_in_the_film_eV": 0.0}}, "cell 2": {"search": "12 paths that a learned potential proposed, 693 pulls and 29 bands met 228 sites and 72 converged saddles, in 20,825 force calls, of which the last 4,192 gained little or nothing. It had gone on from a lower site that was found after it first ended.", "barrier_eV": {"r²SCAN": 1.95, "r²SCAN+rVV10": 1.97, "PBEsol": 1.78, "HSE06": 2.0, "DD-PBE0": 1.99}, "r²SCAN": {"lowest_site": {"film's_bonds_changed": {"broken": {"Hf–O": 12}, "made": {"Hf–O": 13}}, "neighbours_Å": "O 1.98, O 2.01, O 2.13, O 2.17, Hf 2.65, Hf 2.82", "guest's_Bader_charge_e": 0.46, "cell's_moment_μB": 1.0, "guest's_Hirshfeld_moment_μB": 1.45, "highest_filled_level": {"over_the_film's_valence_edge_eV": 2.2, "share_on_the_guest": 0.79}, "lowest_empty_level": {"over_the_film's_valence_edge_eV": 4.01, "share_on_the_guest": 0.2}, "film's_strain_energy_eV": 0.68, "atoms_within_3.6_Å_of_the_guest_xyz": "O 1.68 1.02 -0.21; O -1.68 -0.97 0.52; O -0.53 -0.53 -1.99; O 0.17 0.70 2.04; Hf -0.33 -1.45 2.19; Hf 1.49 0.33 -2.26; O -1.83 2.02 0.30; Hf 1.71 -2.24 0.03; O 1.88 -1.16 1.85; O -0.02 2.62 -1.61; Hf -3.06 0.42 -0.08; Hf 2.26 0.92 1.96; Hf -1.67 -2.29 -1.42; O 2.68 -1.20 -1.55; O -0.05 -3.27 -0.61"}, "highest_top": {"distance_from_the_lowest_site_Å": 4.7, "film's_bonds_changed_since_then": {"broken": {"Hf–O": 2}, "made": {"Hf–O": 2}}, "neighbours_Å": "O 1.94, O 1.97, O 2.34, Hf 2.46, Hf 2.51", "guest's_Bader_charge_e": 0.34, "cell's_moment_μB": 1.0, "guest's_Hirshfeld_moment_μB": 1.11, "highest_filled_level": {"over_the_film's_valence_edge_eV": 2.68, "share_on_the_guest": 0.85}, "lowest_empty_level": {"over_the_film's_valence_edge_eV": 4.05, "share_on_the_guest": 0.2}, "film's_strain_energy_eV": -0.04, "atoms_within_3.6_Å_of_the_guest_xyz": "O 0.88 -0.10 -1.73; O -1.16 0.05 1.59; O -1.12 1.94 -0.68; Hf -1.45 -1.87 0.65; Hf 0.99 1.96 -1.21; O 0.57 -2.46 0.86; Hf -1.08 2.19 1.34; O -0.94 -2.37 -1.24; Hf 1.10 -2.14 -1.53; O 2.69 1.26 0.16; O -2.93 -0.51 -0.15; O 0.53 1.55 2.50; O 2.84 -1.60 -0.27; O 0.71 3.19 0.61"}, "hops": [{"top_eV": 1.59, "top_is": "the highest point of a pull or a band, as no saddle converged", "neighbours_at_the_top_Å": "O 1.87, O 2.00, O 2.05, Hf 2.65", "next_site_eV": 1.32, "neighbours_there_Å": "O 1.86, O 2.00, O 2.11, Hf 2.58", "guest_moves_Å": 2.8, "film's_largest_move_Å": 0.5, "lesser_sites_passed": 2}, {"top_eV": 1.5, "neighbours_at_the_top_Å": "O 2.06, O 2.08, O 2.14, O 2.16, O 2.33, Hf 2.65", "next_site_eV": 1.01, "neighbours_there_Å": "O 2.06, O 2.08, O 2.11, O 2.17, Hf 2.50", "guest_moves_Å": 1.3, "film's_largest_move_Å": 0.7}, {"top_eV": 1.95, "neighbours_at_the_top_Å": "O 1.94, O 1.97, O 2.34, Hf 2.46, Hf 2.51", "next_site_eV": 1.38, "neighbours_there_Å": "O 2.09, O 2.13, O 2.24, O 2.34, O 2.44, Hf 2.57", "guest_moves_Å": 2.2, "film's_largest_move_Å": 0.4, "lesser_sites_passed": 1}, {"top_eV": 1.92, "neighbours_at_the_top_Å": "O 2.06, O 2.14, O 2.14, O 2.24, O 2.39, Hf 2.68", "next_site_eV": 1.6, "neighbours_there_Å": "O 2.11, O 2.11, O 2.17, O 2.24, O 2.24, Hf 2.77", "guest_moves_Å": 0.8, "film's_largest_move_Å": 0.5, "lesser_sites_passed": 3}, {"top_eV": 1.91, "neighbours_at_the_top_Å": "O 2.05, O 2.10, O 2.16, Hf 2.71", "next_site_eV": 0.97, "neighbours_there_Å": "O 1.93, O 2.01, O 2.21, O 2.21, O 2.23", "guest_moves_Å": 3.0, "film's_largest_move_Å": 0.3, "lesser_sites_passed": 2}, {"top_eV": 1.37, "neighbours_at_the_top_Å": "O 1.97, O 2.06, O 2.06, O 2.21, O 2.50, Hf 2.61", "next_site_eV": 1.16, "neighbours_there_Å": "O 1.98, O 2.06, O 2.10, O 2.14, O 2.20, Hf 2.61", "guest_moves_Å": 2.7, "film's_largest_move_Å": 0.3, "lesser_sites_passed": 1}], "film's_bonds_changed_at_the_end": {"broken": {"Hf–O": 4}, "made": {"Hf–O": 2}}, "lasting_change_in_the_film_eV": -0.05}}, "cell 3": {"search": "338 pulls and 21 bands met 105 sites and 24 converged saddles, in 10,358 force calls, of which the last 4,096 gained little or nothing.", "barrier_eV": {"r²SCAN": 1.74, "r²SCAN+rVV10": 1.75, "PBEsol": 1.58, "HSE06": 1.73, "DD-PBE0": 1.73}, "r²SCAN": {"lowest_site": {"film's_bonds_changed": "none", "neighbours_Å": "O 2.10, O 2.13, O 2.13, O 2.17, O 2.31, Hf 2.63", "guest's_Bader_charge_e": 0.44, "cell's_moment_μB": 1.0, "guest's_Hirshfeld_moment_μB": 1.43, "highest_filled_level": {"over_the_film's_valence_edge_eV": 2.72, "share_on_the_guest": 0.67}, "film's_strain_energy_eV": 0.8, "atoms_within_3.6_Å_of_the_guest_xyz": "O -0.97 1.85 -0.19; O -0.89 0.22 1.92; O 0.24 -0.88 -1.92; O 0.37 -2.10 0.41; O 1.79 1.07 0.98; Hf -1.50 -1.73 1.29; Hf -1.79 -0.63 -2.04; Hf 0.80 2.81 0.53; Hf 1.50 -2.38 -1.24; O -0.90 1.12 -2.78; O 2.09 1.84 -1.45; Hf 1.09 0.80 -2.88; O -2.28 -2.12 -0.68; Hf -2.53 1.54 1.25; Hf 3.28 0.40 -0.27; O 2.69 -0.62 -1.98; O -3.17 -0.45 1.26"}, "highest_top": {"distance_from_the_lowest_site_Å": 7.9, "film's_bonds_changed_since_then": {"broken": {"Hf–O": 1}, "made": {"Hf–O": 1}}, "neighbours_Å": "O 1.90, O 1.94, O 2.17, O 2.40, Hf 2.44", "guest's_Bader_charge_e": 0.44, "cell's_moment_μB": 1.0, "guest's_Hirshfeld_moment_μB": 1.43, "highest_filled_level": {"over_the_film's_valence_edge_eV": 3.13, "share_on_the_guest": 0.83}, "film's_strain_energy_eV": 1.5, "atoms_within_3.6_Å_of_the_guest_xyz": "O -1.88 -0.23 -0.01; O 1.75 -0.85 0.07; O 0.65 0.69 -1.96; O -0.33 -0.67 2.28; Hf -1.41 0.63 -1.88; O 1.35 1.59 1.47; Hf -1.69 0.96 1.78; Hf 1.74 -0.28 1.99; O -1.29 -1.54 -2.32; Hf 2.46 -0.50 -1.94; O -1.25 -3.04 0.28; O 2.88 1.44 -1.35; Hf -2.76 -1.96 1.02"}, "hops": [{"top_eV": 1.64, "neighbours_at_the_top_Å": "O 1.88, O 1.97, O 2.24, Hf 2.63", "next_site_eV": 0.93, "neighbours_there_Å": "O 1.97, O 2.04, O 2.12, O 2.18, Hf 2.63", "guest_moves_Å": 4.5, "film's_largest_move_Å": 0.8, "lesser_sites_passed": 2}, {"top_eV": 1.54, "neighbours_at_the_top_Å": "O 1.97, O 1.98, O 2.46, Hf 2.74", "next_site_eV": 0.47, "neighbours_there_Å": "O 1.93, O 2.00, O 2.28, O 2.42, Hf 2.57", "guest_moves_Å": 2.9, "film's_largest_move_Å": 0.8, "lesser_sites_passed": 1}, {"top_eV": 1.74, "neighbours_at_the_top_Å": "O 1.90, O 1.94, O 2.17, O 2.40, Hf 2.44", "next_site_eV": 1.03, "neighbours_there_Å": "O 1.98, O 1.98, O 2.06, O 2.33, O 2.45, Hf 2.55", "guest_moves_Å": 2.6, "film's_largest_move_Å": 0.8, "lesser_sites_passed": 2}, {"top_eV": 1.62, "neighbours_at_the_top_Å": "O 2.00, O 2.09, O 2.15, O 2.30, Hf 2.59, Hf 2.59", "next_site_eV": 0.04, "neighbours_there_Å": "O 1.92, O 1.99, O 2.21", "guest_moves_Å": 3.0, "film's_largest_move_Å": 0.4, "lesser_sites_passed": 1}, {"top_eV": 1.04, "neighbours_at_the_top_Å": "O 2.01, O 2.06, O 2.19, O 2.23, O 2.48", "next_site_eV": 0.42, "neighbours_there_Å": "O 1.98, O 1.99, O 2.16, O 2.19", "guest_moves_Å": 2.3, "film's_largest_move_Å": 0.3, "lesser_sites_passed": 2}, {"top_eV": 1.64, "neighbours_at_the_top_Å": "O 2.02, O 2.21, O 2.24, O 2.49, Hf 2.57, Hf 2.79", "next_site_eV": 0.06, "neighbours_there_Å": "O 2.06, O 2.12, O 2.21", "guest_moves_Å": 4.9, "film's_largest_move_Å": 0.3, "lesser_sites_passed": 3}], "film's_bonds_changed_at_the_end": "none", "lasting_change_in_the_film_eV": 0.0}}, "cell 4": {"search": "344 pulls and 31 bands met 122 sites and 15 converged saddles, in 9,983 force calls, of which the last 4,081 gained little or nothing.", "barrier_eV": {"r²SCAN": 1.59, "r²SCAN+rVV10": 1.61, "PBEsol": 1.74, "HSE06": 1.78, "DD-PBE0": 1.75}, "r²SCAN": {"lowest_site": {"film's_bonds_changed": {"broken": {"Hf–O": 2}, "made": {"Hf–O": 1}}, "neighbours_Å": "O 1.99, O 1.99, O 2.21", "guest's_Bader_charge_e": 0.41, "cell's_moment_μB": 1.0, "guest's_Hirshfeld_moment_μB": 1.41, "highest_filled_level": {"over_the_film's_valence_edge_eV": 2.6, "share_on_the_guest": 0.86}, "film's_strain_energy_eV": 0.73, "atoms_within_3.6_Å_of_the_guest_xyz": "O 1.51 0.70 -1.08; O -1.27 -0.84 1.29; O -0.92 -0.11 -2.00; O -1.85 1.73 -0.63; O 1.90 0.23 1.82; Hf 0.66 -1.44 2.20; Hf 2.75 -0.54 0.05; Hf -0.33 2.11 -2.03; O 0.68 2.99 -0.29; O -0.67 -2.80 -1.18; O 1.79 -2.07 -1.78; Hf -2.89 0.13 -1.60; Hf -1.85 -2.75 0.48; Hf 0.40 -1.15 -3.19; Hf -2.07 0.46 2.70; O 0.09 -3.26 1.23; O 2.38 -2.45 0.85"}, "highest_top": {"distance_from_the_lowest_site_Å": 3.1, "film's_bonds_changed_since_then": {"broken": {"Hf–O": 1}, "made": {"Hf–O": 2}}, "neighbours_Å": "O 1.84, O 1.89, O 2.41, Hf 2.56", "guest's_Bader_charge_e": 0.28, "cell's_moment_μB": 1.0, "guest's_Hirshfeld_moment_μB": 1.11, "highest_filled_level": {"over_the_film's_valence_edge_eV": 2.63, "share_on_the_guest": 0.8}, "lowest_empty_level": {"over_the_film's_valence_edge_eV": 4.16, "share_on_the_guest": 0.62}, "film's_strain_energy_eV": 0.54, "atoms_within_3.6_Å_of_the_guest_xyz": "O 0.60 0.24 -1.72; O 0.67 0.59 1.67; O -1.62 -1.33 1.18; Hf 0.47 -1.45 2.06; Hf -0.90 1.85 -1.72; O -1.86 -0.05 -2.02; O 0.24 2.75 -0.17; Hf 2.02 1.85 0.57; Hf -0.41 -1.55 -2.36; O -2.37 1.89 -0.03; O 1.27 -2.72 0.62; Hf -3.07 0.21 0.89; O -2.07 0.90 2.48; O 3.16 1.15 -1.04; Hf -0.41 1.96 2.94"}, "hops": [{"top_eV": 1.59, "neighbours_at_the_top_Å": "O 1.84, O 1.89, O 2.41, Hf 2.56", "next_site_eV": 0.83, "neighbours_there_Å": "O 1.93, O 1.98, O 2.16, O 2.29, Hf 2.57, Hf 2.60", "guest_moves_Å": 3.4, "film's_largest_move_Å": 0.7, "lesser_sites_passed": 4}, {"top_eV": 1.13, "top_is": "the highest point of a pull or a band, as no saddle converged", "neighbours_at_the_top_Å": "O 1.89, O 2.07, O 2.12, O 2.50, Hf 2.52, Hf 2.59", "next_site_eV": 0.62, "neighbours_there_Å": "O 1.83, O 1.92, O 2.27, Hf 2.41, Hf 2.60", "guest_moves_Å": 1.6, "film's_largest_move_Å": 0.4}, {"top_eV": 1.19, "neighbours_at_the_top_Å": "O 1.98, O 2.03, O 2.10, O 2.48, Hf 2.56, Hf 2.64", "next_site_eV": 0.82, "neighbours_there_Å": "O 1.94, O 2.00, O 2.13, O 2.16", "guest_moves_Å": 2.1, "film's_largest_move_Å": 0.8}, {"top_eV": 1.51, "neighbours_at_the_top_Å": "O 2.12, O 2.17, O 2.19, O 2.49, Hf 2.67", "next_site_eV": 0.95, "neighbours_there_Å": "O 2.06, O 2.08, O 2.20, O 2.42, Hf 2.81", "guest_moves_Å": 3.8, "film's_largest_move_Å": 0.4, "lesser_sites_passed": 3}, {"top_eV": 1.42, "neighbours_at_the_top_Å": "O 1.92, O 2.01, O 2.31, Hf 2.48", "next_site_eV": 0.29, "neighbours_there_Å": "O 2.01, O 2.06, O 2.08, O 2.10, Hf 2.66, Hf 2.73", "guest_moves_Å": 4.2, "film's_largest_move_Å": 0.4, "lesser_sites_passed": 3}, {"top_eV": 1.12, "neighbours_at_the_top_Å": "O 1.96, O 1.98, O 2.25, O 2.31, Hf 2.58", "next_site_eV": 0.39, "neighbours_there_Å": "O 1.88, O 2.04, O 2.07", "guest_moves_Å": 3.2, "film's_largest_move_Å": 0.6, "lesser_sites_passed": 2}], "film's_bonds_changed_at_the_end": {"broken": {"Hf–O": 1}, "made": {"Hf–O": 1}}, "lasting_change_in_the_film_eV": 0.0}}}, "doubts": ["Some of these results are doubtful; see the notes after them."], "notes_on_the_results": {"doubts": ["At the lowest site in cell 3, the program questions the state or energy in PBEsol (changed_orbitals).", "At the highest top in cell 3, the program questions the state or energy in PBEsol (changed_orbitals)."]}, "run_times": ["further relaxations at one charge, in r²SCAN at the searches' cutoff, in our DFT code, 4 runs (109 atoms): 141 to 160 s each on one H200.", "a stretch of the search for hops, in r²SCAN at the searches' cutoff, in our DFT code, 6 runs (109 atoms): 1,210 to 4,035 s each on one H200.", "searches for saddles and their ends with a learned potential, and not DFT, 4 runs (109 atoms): 376 to 573 s each on one shared H100.", "saddles from proposed paths, in r²SCAN at the searches' cutoff, in our DFT code, 2 runs (109 atoms): 345 to 460 s each on one H200.", "bands that could complete a lower chain, in r²SCAN at the searches' cutoff, in our DFT code, 5 runs (109 atoms): 111 to 276 s each on one H100.", "single points in r²SCAN, with the search for lower states, in our DFT code, 14 runs (108 to 109 atoms): 176 to 1,952 s each on 8 vCPUs (AMD EPYC, AMD EPYC 9755).", "single points in r²SCAN, then r²SCAN+rVV10, then PBEsol, with the search for lower states, in our DFT code, 12 runs (109 atoms): 378 to 1,122 s each on 8 vCPUs (AMD EPYC, AMD EPYC 9755, Intel Xeon).", "single points in HSE06, then DD-PBE0, with the search for lower states, in our DFT code, 9 runs (109 atoms): 34 to 51 s each on one H200.", "relaxations of the film with the guest taken out, in r²SCAN at the searches' cutoff, in our DFT code, 5 runs (108 atoms): 203 to 471 s each on 4 vCPUs (AMD EPYC, AMD EPYC 9755).", "a stretch of the search for hops, in r²SCAN at the searches' cutoff, in our DFT code, 2 runs (109 atoms): 1,860 to 2,661 s each on one H100.", "single points in HSE06, then DD-PBE0, with the search for lower states, in our DFT code, 3 runs (109 atoms): 41 to 59 s each on one H100."]}